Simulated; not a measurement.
{"formula": "Ca4SnS5", "space_group": "I4", "property": "relaxed structure and formation energy", "method": {"name": "r²SCAN", "program": "dft", "known_error": "On compounds other than oxides and halides in our tests, it missed measured formation enthalpies by 0.06 eV per atom and volumes by 1.6% on average. Its competing phases and elements may have used any of our builds. Put on one zero, their energies agreed within 0.13 meV per atom in nine of ten, but about one magnetic run in fifty ended in another state."}, "notes": ["A learned potential took the relaxation's first steps, and DFT finished it. No distortion of lower symmetry was looked for, except any that an order of spins or orbitals brings, so the crystal may be unstable against one.", "The values with spin–orbit coupling rest on a further run, with no atom moved. All the others leave it out.", "The hull is built from a list of measured and predicted phases of these elements, in the same method. Most of those were relaxed by a learned potential and then loosely by DFT, which in a few left the potential's cell as it was.", "A label such as S1 counts that element's sites, in the structure's order.", "The formation energy is relative to fcc Ca, grey Sn and orthorhombic S₈.", "Our list of phases has no other structure of this formula, so none was compared.", "The gap in r²SCAN is typically 20 to 30% too narrow, by our tests."], "values": {"formation_energy_eV_per_atom": -2.034, "energy_above_hull_meV_per_atom": 32, "cohesive_energy_eV_per_atom": 4.67, "band_gap_eV": 1.69, "gap_is_direct": false, "least_direct_gap_eV": 2.04, "density_g_per_cm3": 3.09, "volume_Å3_per_atom": 23.58, "magnetic_order": "none", "formation_energy_with_spin_orbit_eV_per_atom": -2.031, "band_gap_with_spin_orbit_eV": 1.68, "least_direct_gap_with_spin_orbit_eV": 1.99, "dimensions_of_bonding": 3, "is_polar": true, "nearest_neighbours_Å": {"Sn–S": 2.7, "Ca–S": 2.84}, "neighbours": {"Ca": "6 S at 2.84 to 2.88 Å [CaS₆ octahedron]", "Sn": "6 S (1 at 2.70, 4 at 2.92 and 1 at 3.04 Å) [SnS₆ octahedron, uneven bonds]", "S1": "2 Sn at 2.70 and 3.04 Å and 4 Ca at 2.88 Å", "S2": "5 Ca (2 at 2.84, 1 at 2.86 and 2 at 2.87 Å) and 1 Sn at 2.92 Å"}, "lowest_mixture_of_other_formulas": [{"formula": "CaS", "space_group": "Fm-3m", "share_of_atoms": 0.8, "formation_energy_eV_per_atom": -2.461, "structure_is_from": "the Materials Project"}, {"formula": "SnS", "space_group": "Pnma", "share_of_atoms": 0.2, "formation_energy_eV_per_atom": -0.488, "structure_is_from": "the Materials Project"}], "energy_above_that_mixture_meV_per_atom": 32}, "structure": {"cell": {"a": 9.07, "c": 5.732}, "sites": [["Ca", "8c", 0.1027, 0.3002, 0], ["Sn", "2a", 0, 0, 0.4941], ["S", "2a", 0, 0, 0.0238], ["S", "8c", 0.1028, 0.3054, 0.4988]], "relaxed_in": "r²SCAN", "before_relaxation": {"source": "a calculated one from the Alexandria database", "space_group": "I4", "cell": {"a": 9.102, "c": 5.75}, "sites": [["Ca", "8c", 0.1026, 0.3001, 0], ["Sn", "2a", 0, 0, 0.4975], ["S", "2a", 0, 0, 0.0065], ["S", "8c", 0.1027, 0.3054, 0.4997]]}}, "notes_on_the_results": {"notes": ["Through its 6 S, Ca shares edges with 9 Ca and 3 Sn, and corners with 5 Ca (Ca–S–Ca 175 to 178°) and 1 Sn. Through its 6 S, Sn shares edges with 12 Ca, and corners with 4 Ca and 2 Sn (Sn–S–Sn 180°).", "The relaxed crystal is itself among the listed phases, one from Alexandria.", "No moments survive from a start with parallel spins.", "The band gap is indirect, from the zone-boundary point k = (0.5, 0.5, 0.5) to the zone-boundary point k = (0.5, 0.5, 0). The least direct gap lies at the zone-boundary point k = (0.5, 0, 0.5). Here k is in the reciprocal axes of the conventional cell."]}, "run_times": {"relaxation_and_ground_state": ["The learned potential PET-MAD, first guess at the structure, which DFT may not use (10 atoms): 15 s on 4 vCPUs (AMD EPYC).", "r²SCAN single point, 3 runs (10 atoms): from 6 s (32 k-points) to 16 s (160 k-points) on 4 vCPUs (AMD EPYC), summing to 35 s.", "r²SCAN relaxation (10 atoms, 45 k-points, 6 steps): 15 s on 4 vCPUs (AMD EPYC).", "r²SCAN single point with band energies, 2 runs (10 atoms, 45 k-points): 13 s (bands at 22 k-points) and 17 s (bands at 42 k-points) on 4 vCPUs (AMD EPYC).", "r²SCAN+SOC single point with band energies (10 atoms, 32 k-points, bands at 10 k-points): 10 s on 16 vCPUs (AMD EPYC).", "Together these used 9.0 vCPU-minutes."]}}